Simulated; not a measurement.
{"formula": "AgPtInO4", "space_group": "Imma", "property": "orbital make-up of the electronic states", "method": {"name": "r²SCAN, with Löwdin's projections of the states", "program": "our DFT code", "known_error": "In our tests on 61 crystals, our DFT code and VASP agreed within 0.05 eV on a centre and 1 point on a share nine times in ten, but another choice of orbitals often changes a share by 10 to 60% of itself, and typically moves a centre by 0.1 eV, or by 0.3 for an early metal's d and 0.7 for a metal's p."}, "notes": ["Our DFT code projects the states on free atoms' orbitals, made orthogonal by Löwdin's method, and our own script averages over energy, so counts and shares are approximate.", "A shell's centre is the mean energy of the middle 80% of its filled states, over all its element's atoms, and its marks are the means around their 10% and 90% points. Its count includes its share of the bonds, so a formally empty shell has one too.", "What a shell has below the lowest energy that is counted, as in the 2s bands of N, O and F, is left out, so its count can be short.", "Energies are from the valence-band top, and states are counted down to −12 eV, or −17 for In 5s. A shell may have gaps between its marks, so its centre is a mean and needn't be a level. Weight in a distant band can pull a mark far out, and the centre too.", "The shares of the highest filled and the lowest empty state are means over any states that are degenerate with them. Those within 0.3 eV can differ, since a flatter band nearby can outweigh that state.", "The rest of the states lies in shells that aren't named, such as most elements' outer s, or in no orbital, as between the atoms. Most metals' empty p shells aren't projected on, so their neighbours' counts and shares take in part of that weight.", "These states are calculated without spin–orbit coupling, which would split In 5p and Pt 5d.", "The remaining notes are on the crystal's structure and ground state.", "r²SCAN puts Cu's and Ag's filled d levels too high, so such a compound's gap is typically 0.8 to 1.5 eV too narrow, and can close."], "structure": {"cell": {"a": 6.289, "b": 6.556, "c": 9.162}, "sites": [["Ag", "4e", 0, 0.25, 0.6328], ["Pt", "4c", 0.25, 0.25, 0.25], ["In", "4a", 0, 0, 0], ["O", "8h", 0, 0.0522, 0.24], ["O", "8i", 0.2231, 0.25, 0.0285]], "relaxed_in": "r²SCAN", "starting_structure": "a calculated one from the Alexandria database"}, "values": {"filled_shells": {"Ag 4d": {"electrons_per_atom": 9.8, "centre_eV": -1.91, "lower_mark_eV": -3.8, "upper_mark_eV": -0.7}, "Pt 5d": {"electrons_per_atom": 7.7, "centre_eV": -3.98, "lower_mark_eV": -7.1, "upper_mark_eV": -1.1}, "In 5s": {"electrons_per_atom": 0.6, "centre_eV": -5.46, "lower_mark_eV": -7.2, "upper_mark_eV": -1.7}, "In 5p": {"electrons_per_atom": 0.7, "centre_eV": -4.51, "lower_mark_eV": -6.8, "upper_mark_eV": -1.4}, "O 2p": {"electrons_per_atom": 4.9, "centre_eV": -4.02, "lower_mark_eV": -6.8, "upper_mark_eV": -1.1}}, "shares_within_0.3_eV_of_the_valence_band_top_percent": {"O 2p": 50, "Ag 4d": 32, "Pt 5d": 14, "the rest": 3}, "shares_within_0.3_eV_of_the_conduction_band_bottom_percent": {"Pt 5d": 33, "In 5p": 17, "O 2p": 12, "Ag 4d": 5, "In 5s": 1, "the rest": 31}, "shares_of_the_highest_filled_state_percent": {"O 2p": 52, "Ag 4d": 32, "Pt 5d": 13, "the rest": 2}, "shares_of_the_lowest_empty_state_percent": {"Pt 5d": 36, "In 5p": 20, "O 2p": 9, "Ag 4d": 6, "the rest": 29}}, "ground_state": {"method": "r²SCAN", "program": "our DFT code", "energy_above_hull_meV_per_atom": 103, "magnetic_order": "none"}, "run_times": {"this_property": ["Our DFT code, r²SCAN single point with density of states (14 atoms, 7×7×7 k-mesh, 12×12×12 k-mesh for the density of states): 32 s on 16 vCPUs (AMD EPYC)."]}}